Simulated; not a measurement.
{"formula": "HfGe2", "space_group": "Cmcm", "property": "shifts of the vibrations at Γ with pressure", "method": {"name": "harmonic modes at Γ, from force constants by perturbation theory in r²SCAN, in cells with 2% less and more volume, with the shape and atoms relaxed", "program": "The DFT code, with our own scripts for the modes and their slopes", "known_error": "In our only test on a metal, Sb, the slope was nearly twice the measured one, while in 14 insulators without moments, half of 62 measured slopes, all under 10 cm⁻¹ per GPa, were met within 0.4."}, "notes": ["A Grüneisen parameter is −d ln ν/d ln V, and a slope is that times the frequency over the bulk modulus, both at zero pressure and 0 K.", "In our tests, two codes' Grüneisen parameters differed by up to 0.15 for lines above 170 cm⁻¹, and mostly by up to 0.4 for those from 90 to 150, and none under 90 was compared. For a line near 90 cm⁻¹ that pressure softens fast, they were −5.9 and −4.4.", "The k-points can move a metal's low modes far: in our tests a denser mesh raised one by half in one metal, and made a large imaginary one real in another.", "The values leave out spin–orbit coupling."], "caution": "Some of these results are doubtful; see the notes after them.", "values": {"highest_mode_slope_cm-1_per_GPa": 3.8, "highest_mode_gruneisen_parameter": 1.89, "least_gruneisen_parameter_of_modes_from_50_cm-1": 1.24, "modes": [{"frequency_cm-1": 77, "symmetry": "B1g", "allowed_in": "Raman", "gruneisen_parameter": 2.5, "slope_cm-1_per_GPa": 1.6, "kinetic_energy_and_motion": "Hf 69%, Ge 31%"}, {"frequency_cm-1": 79, "symmetry": "B3g", "allowed_in": "Raman", "gruneisen_parameter": 2.4, "slope_cm-1_per_GPa": 1.6, "kinetic_energy_and_motion": "Hf 87%"}, {"frequency_cm-1": 105, "symmetry": "B3u", "allowed_in": "infrared", "gruneisen_parameter": 1.9, "slope_cm-1_per_GPa": 1.6, "kinetic_energy_and_motion": "Ge 85%"}, {"frequency_cm-1": 108, "symmetry": "B1u", "allowed_in": "infrared", "gruneisen_parameter": 1.7, "slope_cm-1_per_GPa": 1.6, "kinetic_energy_and_motion": "Ge 88%"}, {"frequency_cm-1": 127, "symmetry": "B2u", "allowed_in": "infrared", "gruneisen_parameter": 1.3, "slope_cm-1_per_GPa": 1.4, "kinetic_energy_and_motion": "Ge 77%, Hf 23%"}, {"frequency_cm-1": 128, "symmetry": "Ag", "allowed_in": "Raman", "gruneisen_parameter": 2.2, "slope_cm-1_per_GPa": 2.4, "kinetic_energy_and_motion": "Hf 99%"}, {"frequency_cm-1": 173, "symmetry": "Ag", "allowed_in": "Raman", "gruneisen_parameter": 1.24, "slope_cm-1_per_GPa": 1.8, "kinetic_energy_and_motion": "Ge 100%; stretches Hf–Ge"}, {"frequency_cm-1": 180, "symmetry": "B1g", "allowed_in": "Raman", "gruneisen_parameter": 2.37, "slope_cm-1_per_GPa": 3.6, "kinetic_energy_and_motion": "Ge 99%; stretches Ge–Ge"}, {"frequency_cm-1": 182, "symmetry": "B3g", "allowed_in": "Raman", "gruneisen_parameter": 2.03, "slope_cm-1_per_GPa": 3.1, "kinetic_energy_and_motion": "Ge 100%; stretches Ge–Ge"}, {"frequency_cm-1": 185, "symmetry": "Ag", "allowed_in": "Raman", "gruneisen_parameter": 1.44, "slope_cm-1_per_GPa": 2.2, "kinetic_energy_and_motion": "Ge 100%"}, {"frequency_cm-1": 196, "symmetry": "B2u", "allowed_in": "infrared", "gruneisen_parameter": 1.71, "slope_cm-1_per_GPa": 2.8, "kinetic_energy_and_motion": "Ge 78%, Hf 22%; stretches Hf–Ge"}, {"frequency_cm-1": 200, "symmetry": "B1g", "allowed_in": "Raman", "gruneisen_parameter": 1.74, "slope_cm-1_per_GPa": 2.9, "kinetic_energy_and_motion": "Ge 70%, Hf 30%; stretches Hf–Ge"}, {"frequency_cm-1": 202, "symmetry": "B1u", "allowed_in": "infrared", "gruneisen_parameter": 1.87, "slope_cm-1_per_GPa": 3.2, "kinetic_energy_and_motion": "Ge 67%, Hf 33%; stretches Hf–Ge"}, {"frequency_cm-1": 208, "symmetry": "B3u", "allowed_in": "infrared", "gruneisen_parameter": 1.92, "slope_cm-1_per_GPa": 3.4, "kinetic_energy_and_motion": "Ge 70%, Hf 30%; stretches Hf–Ge"}, {"frequency_cm-1": 240, "symmetry": "B3g", "allowed_in": "Raman", "gruneisen_parameter": 1.89, "slope_cm-1_per_GPa": 3.8, "kinetic_energy_and_motion": "Ge 87%; stretches Hf–Ge"}], "bulk_modulus_GPa": 120, "percent_change_of_axes_for_1_percent_of_volume": {"a": 0.3, "b": 0.43, "c": 0.27}}, "structure": {"cell": {"a": 3.788, "b": 15.046, "c": 3.747}, "sites": [["Hf", "4c", 0, 0.1065, 0.25], ["Ge", "4c", 0, 0.4409, 0.25], ["Ge", "4c", 0, 0.7499, 0.25]], "relaxed_in": "r²SCAN", "starting_structure": "a measured one from the Crystallography Open Database"}, "ground_state": {"method": "r²SCAN", "program": "dft", "energy_above_hull_meV_per_atom": 0, "magnetic_order": "none"}, "notes_on_the_results": {"notes": ["If it's really a metal, free electrons largely hide the infrared lines.", "A separate calculation of its harmonic spectrum, by frozen waves, found no imaginary mode at its own wavevectors."]}, "run_times": {"this_property": ["r²SCAN relaxation in a fixed cell, 6 runs (6 atoms, 800 k-points): from 4 s (1 step) to 12 s (3 steps) on 16 vCPUs (AMD EPYC), summing to 51 s.", "r²SCAN DFPT Γ-point phonons with their ground state, 3 runs (6 atoms, 800 k-points): 9.4 to 12 min each on 16 vCPUs (AMD EPYC), summing to 31 min.", "Together these used 8.5 vCPU-hours."]}}